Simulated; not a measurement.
{"formula": "La3Ir2Ga3", "space_group": "C2/m", "property": "optical response and colour of a metal", "method": {"name": "r²SCAN", "program": "dft", "known_error": "In our tests on 21 metals, its reflectance near 633 nm missed the measured one by 4 percentage points in the median, but by 19 to 28 in copper, TiN and AuAl₂, and in an earlier test by 38 in VN."}, "notes": ["The spectrum is that of independent particles, without local fields or spin–orbit coupling. The free electrons' damping isn't calculated, but taken as 0.1 eV. The transitions between bands are smeared by 0.1 eV, and their lifetimes, which would smooth peaks and dips, are left out.", "A reflectance is a flat surface's at normal incidence, and the colour is that of its mirror reflection in daylight. They and ε are means over polarisations. The film is free-standing and has that mean ε, and the sunlight is AM1.5G. The sphere is far smaller than the wavelength, and a value for a range is a mean over photon energy.", "r²SCAN misplaces the f levels of La, so the transitions from or to them are unreliable.", "The lowest plasmon is taken as the first energy at which ε₁ rises through zero with an ε₂ under 2, or under 5 if that zero is sharp. The strongest peak of energy loss can lie far higher. Over 8 eV ε₁ often grazes zero, so the plasmon can be many eV wide, and another zero could have counted. Its energy hasn't been tested against measurement."], "structure": {"cell": {"a": 16.337, "b": 4.509, "c": 5.317, "beta": 101.31}, "sites": [["La", "2a", 0, 0, 0], ["La", "4i", 0.1607, 0, 0.5727], ["Ir", "4i", 0.209, 0, 0.0969], ["Ga", "2d", 0, 0.5, 0.5], ["Ga", "4i", 0.3563, 0, 0.9411]], "relaxed_in": "r²SCAN", "starting_structure": "a calculated one from the Alexandria database"}, "values": {"unscreened_plasma_energy_of_free_electrons_eV": 3.1, "least_unscreened_plasma_energy_over_polarisations_eV": 2.75, "polarisation_of_plasmon_and_onset": "in the direction in which the crystal conducts best", "lowest_plasmon_eV": 12.77, "interband_onset_eV": null, "reflectance_percent": {"450 nm": 49, "550 nm": 52, "633 nm": 55, "650 nm": 55}, "permittivity_at_633_nm": {"ε1": -1.0, "ε2": 21}, "interband_ε2": {"0.5 eV": 51, "0.75 eV": 43, "1 eV": 32, "1.25 eV": 27, "1.5 eV": 26, "2 eV": 20, "3 eV": 12, "5 eV": 8.5}, "plasmonic_quality_−ε1/ε2_at_633_nm": 0.05, "colour_CIELAB": {"L*": 78, "a*": 0, "b*": 3, "C*": 3}, "sunlight_absorbed_by_an_opaque_piece_percent": 44, "daylight_through_a_10_nm_film_percent": 24, "width_of_hyperbolic_range_eV": 0.0, "absorption_of_a_small_sphere_in_water_um2_per_um3": {"400 to 700 nm": 17, "700 to 1350 nm": 5.4}, "mean_interband_ε2_from_800_to_2500_nm": 35}, "ground_state": {"method": "r²SCAN", "program": "dft", "energy_above_hull_meV_per_atom": 73, "magnetic_order": "none"}, "notes_on_the_results": {"notes": ["The free electrons' plasma energy is 3.10 eV (3.5 at 11° from a, 2.9 along b and 2.7 at 22° from c). The plasmon is given for light polarised in the direction in which the crystal conducts best. That polarisation's ε₁ first rises through zero at 1.38 eV, but with an ε₂ of 21 that is too damped to count as a plasmon. The lowest zero that is sharp, or has little loss, is the plasmon at 12.77 eV.", "For light polarised in the direction in which the crystal conducts best, the ε₂ of the transitions between bands is already over 1 at 0.3 eV, the lowest energy that is looked at, so no onset is given. A clear window, in which it stays under 1 just above the plasmon, is looked for only where the plasmon lies under 5 eV.", "At 633 nm, depending on the polarisation, the reflectance runs from 51 to 59%, a contrast of 8 points.", "The absorption of a small sphere of it in water has no strong, clear peak between 0.5 and 5 eV, but rises to 62 μm² per μm³ by 5 eV. The sphere's plasmon needs ε₁ near −3.5 and a small ε₂.", "From 2.48 eV to 4.17 eV, ε₁ is negative for one polarisation and positive for another, and that is the widest of several such stretches. But to count as hyperbolic it has to be larger in size than ε₂ in both, and no such range is 0.05 eV wide. Within that stretch it comes nearest at 3.56 eV, where ε is −3.0 + 14i at 11° from c and 1.8 + 11i at 23° from a.", "The remaining notes are on the crystal's structure and ground state.", "Another structure of this formula, one from Alexandria in space group Cmcm, lies 38 meV per atom below the crystal."]}, "run_times": {"this_property": ["r²SCAN single point with independent-particle optics (8 atoms, 336 k-points, 168-point k-mesh for the optics, 154 bands, k·p interpolation between the k-points): 2.5 min on 4 vCPUs (Intel Xeon)."]}}